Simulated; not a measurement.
{"formula": "Ag2PbGaF8", "space_group": "P2/m", "property": "Bader charges", "method": {"name": "r²SCAN, with Bader's analysis of the density", "program": "our DFT code", "known_error": "In our tests on over 100 crystals, our DFT code's and VASP's mean charges of an element differed by 0.01 e in the median, and by about 0.3 e at most, in perchlorates, where our DFT code's match a calculation with all the electrons."}, "notes": ["Sites are numbered by element in the order of the structure's list, and are given only where an element's atoms differ by 0.05 e or more.", "A Bader charge is not an oxidation state: in a salt it's usually smaller, and in an alloy it also counts how the atoms share the space.", "Our own script averages the atoms' charges, and gives any maximum of the density on a bond between two like atoms of a non-metal or metalloid to those atoms.", "The values leave out spin–orbit coupling.", "The remaining notes are on the crystal's structure and ground state.", "r²SCAN can choose the wrong magnetic order, or give one to a crystal that really has none."], "caution": "The crystal's structure or ground state is in some doubt; see the notes after the results.", "values": {"mean_charges_e": {"Ag": 1.06, "Pb": 1.63, "Ga": 2.19, "F": -0.74}, "charges_of_unlike_sites_e": {"F1": -0.71, "F2": -0.72, "F3": -0.77}, "mean_basin_volumes_Å3": {"Ag": 17.6, "Pb": 21.5, "Ga": 6.6, "F": 13.7}}, "structure": {"cell": {"a": 4.644, "b": 7.071, "c": 5.306, "beta": 96.22}, "sites": [["Ag", "2i", 0, 0.2612, 0], ["Pb", "1g", 0.5, 0, 0.5], ["Ga", "1h", 0.5, 0.5, 0.5], ["F", "2m", 0.031, 0, 0.2396], ["F", "2n", 0.1447, 0.5, 0.2766], ["F", "4o", 0.3807, 0.3028, 0.7077]], "relaxed_in": "r²SCAN", "starting_structure": "a calculated one from the Alexandria database"}, "ground_state": {"method": "r²SCAN", "program": "our DFT code", "energy_above_hull_meV_per_atom": 55, "magnetic_order": "antiferromagnetic", "kind_of_order_is_decided_in_this_method": false}, "notes_on_the_results": {"notes": ["The remaining notes are on the crystal's structure and ground state.", "The magnetic order is undecided, since the lowest states are too close to rank with confidence.", "The gap depends on the order: in r²SCAN and on the same k-points, another state, with a net moment of 1.0 μB per formula unit, has a gap that is 0.25 eV narrower.", "Without a U, the gap in r²SCAN of a compound with moments on an open d shell can be several times too narrow."]}, "run_times": {"this_property": ["Our DFT code, r²SCAN single point with Bader charges (24 atoms, 128 k-points, spin-polarised): 35 s on 16 vCPUs (Intel Xeon)."]}}